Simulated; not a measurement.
{"material": "amorphous SiO₂/largely crystalline HfO₂ with an oxide layer of 75% V and 25% Mg", "family": "dipole layers between amorphous silica and largely crystalline hafnia", "design": {"dopant": "Mg", "codopant": "V", "share": 75}, "added_cations_1e14_per_cm2": {"Mg": 1.81, "V": 5.44}, "method": "Learned potentials made this structure. NEP89 quenched the two films, and PET-MAD relaxed them, and then, with every mass set to 25 u, melted the middle of the stack at 5000 K, held it at 3200 K for 4.5 ps, cooled it to 1400 K in 9 ps and then to 100 K, and relaxed it. r²SCAN at 500 eV (PAW, Γ point, dipole correction) then relaxed it for up to 12 steps, towards 0.12 eV/Å. Atoms tagged 0 stayed where the potentials put them, and those tagged 2 moved as one body. The undoped stacks' and crystalline oxides' values were calculated beforehand in the DFT code, with the same PAW files. A threshold shift is the vacuum step of a blank, which is the same stack with a layer of HfO₂, less this stack's.", "check_against_measurements": "This method missed its check: for six elements, differences between mean shifts were 0.32 V off, where 0.25 was allowed and predicting no change gives 0.44. That supports a large change's direction, and not its size. The other quantities are unchecked. No measured shift was compared for V.", "limits": "There is no silicon channel, gate metal or fixed charge, and the layer was put at the interface by hand. The potentials have no explicit long-range electrostatics. PET-MAD's energies favour large dipoles more than r²SCAN's do, so it probably exaggerates differences between layers. The slab's free faces can set its gap. The melt's height is fixed by an assumed volume for each oxide, which the added thickness mostly repeats.", "note": "This is one small glass. Its step scatters from glass to glass by 0.6 to 1.2 V, depending on the layer, so only the mean of many is a prediction. A state's shares are as the DFT code divides it among the atoms, and another division would give other shares.", "zero_of_the_shifts": "The blank only adds HfO₂ to HfO₂, which should shift nothing, yet its vacuum step lies 0.26 ± 0.05 V from that of the stack with no layer, for an unknown cause. So the zero of these shifts is unsure by about that much, and those from the blank were mostly more negative than the measured ones. This layer's mean shift is negative from the blank and positive from the stack with no layer, so the calculation doesn't show which way it moves a threshold.", "threshold_shift_of_all_cells_V": {"mean": -0.154, "standard_error": 0.07, "cells": 122, "mean_from_the_stack_with_no_layer": 0.121}, "r2SCAN": {"vacuum_step_hafnia_less_silica_eV": -0.751, "slab_gap_eV": 1.577, "highest_filled_state_shares": {"Si": 0.0, "O": 0.92, "Hf": 0.07, "Mg": 0.0, "V": 0.01}, "lowest_empty_state_shares": {"Si": 0.0, "O": 0.29, "Hf": 0.01, "Mg": 0.0, "V": 0.69}, "threshold_shift_V": 0.13, "largest_force_left_eV_per_angstrom": 0.102, "dopants": {"Mg": {"effective_coordination_number": 3.63, "oxygen_bond_angstrom": 1.966, "share_of_its_oxygens_on_Si": 0.29, "share_of_its_oxygens_on_Hf": 0.43}, "V": {"effective_coordination_number": 3.87, "oxygen_bond_angstrom": 1.717, "share_of_its_oxygens_on_Si": 0.18, "share_of_its_oxygens_on_Hf": 0.5}}, "Si_O_Si_bridges": 43, "oxygens_on_one_Si": 10, "O_O_bonds": 0}, "structure_from_the_learned_potentials": {"cell_angstrom": [10.5, 10.5, 30.0], "elements": "Si O O Si Si O O O O Si O O O Si O Si O Si O O O O Si O Si Si Si Si O O Si O O O Si Si Si Si O O O O Si O O O Si O O O O O O O O Si O O O O O O O O O Si O Si O Si O Si O O O Hf O O Hf O Hf Hf Hf O O Hf Hf O Hf O O O Hf O Hf O O O O O Hf Hf O O Hf O Hf O O O O O O Hf Hf O O Hf O O O O O Hf O Hf O O O Hf O Hf O O O Hf Hf O O Hf O O O O Mg O O O O Mg O O O O O V V O O O O V V V O O V O O", "tags": "0111101011101010110111000111001100110100100001010011111111011110001000012122112121212112222112111121222122111121111221221211222222122112121121211111111111111111111111111", "positions_angstrom": [[6.169, 8.598, 8.769], [1.08, 9.959, 11.754], [9.898, 3.246, 9.699], [10.073, 9.926, 11.141], [6.128, 2.843, 11.072], [3.147, 6.063, 7.01], [2.388, 4.991, 11.029], [7.966, 6.501, 6.267], [5.388, 8.057, 10.118], [7.903, 8.318, 12.377], [9.334, 4.177, 16.83], [3.481, 0.656, 8.43], [3.392, 4.907, 13.76], [1.668, 5.991, 7.7], [7.562, 10.075, 15.021], [1.436, 3.488, 6.401], [4.973, 2.478, 15.172], [2.394, 3.634, 13.75], [7.749, 8.847, 8.961], [1.557, 4.948, 17.053], [5.538, 1.419, 10.39], [1.436, 7.33, 11.744], [9.06, 3.06, 6.747], [9.16, 4.525, 7.391], [2.323, 1.757, 8.618], [9.181, 4.073, 10.852], [4.703, 5.814, 13.918], [1.279, 6.103, 10.674], [2.502, 4.258, 5.388], [5.231, 5.897, 5.61], [8.822, 7.875, 9.656], [7.512, 3.711, 10.626], [0.892, 1.212, 9.139], [1.892, 6.64, 9.18], [5.038, 8.119, 11.722], [9.973, 3.525, 13.705], [6.396, 6.218, 6.754], [2.039, 8.737, 12.346], [6.425, 4.864, 7.691], [9.197, 1.808, 7.78], [4.865, 3.884, 10.999], [5.918, 7.503, 7.61], [6.14, 3.351, 7.114], [2.119, 2.193, 7.065], [5.834, 2.175, 8.184], [2.909, 2.845, 9.641], [3.899, 4.96, 6.037], [3.603, 8.895, 11.872], [10.445, 3.09, 5.806], [4.702, 3.563, 6.365], [2.002, 8.89, 13.957], [2.795, 2.827, 12.344], [10.223, 5.438, 10.817], [9.418, 3.287, 12.221], [4.904, 6.72, 12.562], [3.248, 3.634, 11.007], [10.045, 2.071, 14.397], [9.347, 0.722, 10.436], [7.493, 2.953, 6.232], [0.895, 4.273, 13.643], [8.16, 7.37, 11.061], [10.124, 8.75, 10.019], [2.424, 2.625, 14.948], [9.209, 6.753, 8.598], [0.376, 6.528, 6.78], [5.028, 0.92, 8.848], [9.009, 9.527, 12.331], [9.854, 1.72, 9.262], [5.696, 10.062, 8.348], [9.309, 6.097, 7.15], [1.32, 4.409, 7.761], [1.686, 9.172, 15.577], [7.441, 10.199, 22.794], [9.136, 3.66, 21.03], [2.187, 2.463, 24.56], [5.692, 3.835, 23.085], [8.739, 1.166, 17.132], [7.092, 0.586, 19.536], [3.943, 6.418, 24.187], [2.175, 8.868, 20.906], [2.191, 3.833, 23.087], [5.724, 9.638, 18.796], [9.19, 9.085, 23.087], [5.631, 7.504, 18.874], [5.694, 5.273, 24.611], [9.272, 0.52, 15.339], [0.511, 7.603, 20.466], [7.44, 7.673, 22.603], [0.443, 6.42, 24.187], [0.438, 7.672, 22.603], [9.191, 7.714, 24.56], [5.636, 8.904, 20.862], [2.162, 10.167, 19.277], [5.693, 0.023, 24.61], [4.013, 7.372, 17.046], [0.086, 9.6, 15.603], [7.752, 5.49, 19.227], [5.72, 0.658, 17.054], [2.188, 7.713, 24.562], [2.124, 1.075, 20.755], [2.19, 9.084, 23.089], [7.443, 6.42, 24.186], [3.936, 7.672, 22.604], [0.46, 0.908, 18.901], [0.441, 1.17, 24.185], [0.441, 10.197, 22.797], [0.427, 2.239, 20.435], [5.583, 6.207, 20.987], [3.604, 8.768, 18.679], [8.912, 4.66, 14.251], [0.437, 2.421, 22.601], [0.328, 3.969, 19.227], [5.604, 8.707, 16.718], [2.294, 4.704, 19.087], [7.116, 7.295, 20.355], [9.191, 0.023, 24.611], [3.934, 2.421, 22.601], [7.514, 2.209, 20.534], [0.443, 4.949, 22.798], [2.192, 0.022, 24.611], [2.272, 3.596, 20.889], [5.688, 2.464, 24.556], [8.467, 2.954, 18.885], [4.072, 7.315, 20.33], [2.194, 5.272, 24.612], [3.942, 1.17, 24.185], [9.188, 2.464, 24.556], [3.941, 4.948, 22.797], [5.689, 7.714, 24.559], [9.191, 3.835, 23.085], [2.116, 6.308, 20.401], [7.442, 1.171, 24.184], [3.94, 10.197, 22.797], [9.268, 1.08, 20.828], [7.726, 8.78, 18.873], [5.69, 9.085, 23.086], [3.857, 2.227, 20.469], [7.437, 2.424, 22.6], [5.698, 3.046, 20.838], [9.176, 10.128, 19.377], [9.192, 5.273, 24.611], [9.286, 8.862, 20.956], [7.442, 4.95, 22.795], [0.443, 8.944, 18.977], [4.795, 2.443, 17.276], [8.225, 7.436, 13.692], [4.203, 0.61, 19.326], [6.354, 2.395, 12.649], [4.596, 6.617, 15.292], [3.374, 1.029, 14.902], [3.667, 6.024, 18.461], [3.573, 3.181, 18.663], [7.61, 2.541, 15.182], [7.459, 6.216, 15.996], [9.355, 6.266, 20.943], [5.96, 10.075, 15.723], [8.109, 2.89, 17.211], [10.3, 6.296, 18.646], [2.51, 10.407, 16.201], [4.855, 10.281, 14.53], [10.145, 6.569, 15.815], [8.607, 6.246, 14.92], [6.264, 3.055, 14.279], [10.495, 5.467, 17.109], [6.537, 3.351, 17.369], [2.19, 7.855, 16.392], [9.246, 5.028, 19.79], [6.37, 8.844, 12.363], [6.008, 4.775, 14.024]]}, "structure_after_r2SCAN": {"cell_angstrom": [10.5, 10.5, 30.0], "elements": "Si O O Si Si O O O O Si O O O Si O Si O Si O O O O Si O Si Si Si Si O O Si O O O Si Si Si Si O O O O Si O O O Si O O O O O O O O Si O O O O O O O O O Si O Si O Si O Si O O O Hf O O Hf O Hf Hf Hf O O Hf Hf O Hf O O O Hf O Hf O O O O O Hf Hf O O Hf O Hf O O O O O O Hf Hf O O Hf O O O O O Hf O Hf O O O Hf O Hf O O O Hf Hf O O Hf O O O O Mg O O O O Mg O O O O O V V O O O O V V V O O V O O", "tags": "0111101011101010110111000111001100110100100001010011111111011110001000012122112121212112222112111121222122111121111221221211222222122112121121211111111111111111111111111", "positions_angstrom": [[6.169, 8.598, 8.769], [1.094, 9.983, 11.733], [9.935, 3.259, 9.655], [10.092, 9.937, 11.119], [6.164, 2.866, 10.992], [3.147, 6.063, 7.01], [2.431, 5.015, 11.028], [7.966, 6.501, 6.267], [5.385, 8.054, 10.089], [7.906, 8.36, 12.365], [9.634, 4.203, 16.585], [3.481, 0.656, 8.43], [3.51, 4.929, 13.74], [1.668, 5.991, 7.7], [7.619, 10.194, 14.74], [1.436, 3.488, 6.401], [5.089, 2.568, 15.046], [2.501, 3.664, 13.729], [7.749, 8.847, 8.961], [1.816, 5.084, 16.831], [5.547, 1.424, 10.373], [1.471, 7.36, 11.762], [9.06, 3.06, 6.747], [9.16, 4.525, 7.391], [2.323, 1.757, 8.618], [9.225, 4.088, 10.808], [4.829, 5.835, 13.815], [1.312, 6.123, 10.686], [2.502, 4.258, 5.388], [5.231, 5.897, 5.61], [8.829, 7.881, 9.652], [7.556, 3.74, 10.571], [0.892, 1.212, 9.139], [1.892, 6.64, 9.18], [5.055, 8.16, 11.681], [10.083, 3.557, 13.611], [6.396, 6.218, 6.754], [2.079, 8.788, 12.331], [6.425, 4.864, 7.691], [9.197, 1.808, 7.78], [4.907, 3.907, 10.915], [5.918, 7.503, 7.61], [6.14, 3.351, 7.114], [2.119, 2.193, 7.065], [5.834, 2.175, 8.184], [2.909, 2.861, 9.625], [3.899, 4.96, 6.037], [3.626, 8.934, 11.821], [10.445, 3.09, 5.806], [4.702, 3.563, 6.365], [2.11, 9.032, 13.939], [2.9, 2.846, 12.329], [10.254, 5.46, 10.804], [9.495, 3.264, 12.15], [4.944, 6.739, 12.46], [3.289, 3.655, 10.977], [10.199, 2.106, 14.306], [9.343, 0.73, 10.435], [7.493, 2.953, 6.232], [1.006, 4.303, 13.557], [8.18, 7.389, 11.067], [10.132, 8.763, 9.997], [2.507, 2.692, 14.959], [9.209, 6.753, 8.598], [0.376, 6.528, 6.78], [5.028, 0.92, 8.848], [9.044, 9.542, 12.323], [9.854, 1.72, 9.262], [5.696, 10.062, 8.348], [9.309, 6.097, 7.15], [1.32, 4.409, 7.761], [1.764, 9.187, 15.576], [7.672, 10.343, 22.52], [9.333, 3.812, 20.747], [2.418, 2.608, 24.286], [5.922, 3.979, 22.81], [8.887, 1.174, 16.906], [7.286, 0.713, 19.306], [4.174, 6.563, 23.913], [2.39, 9.022, 20.614], [2.422, 3.978, 22.813], [5.947, 9.757, 18.573], [9.421, 9.229, 22.813], [5.857, 7.62, 18.624], [5.924, 5.417, 24.337], [9.38, 0.521, 15.133], [0.759, 7.783, 20.196], [7.67, 7.817, 22.329], [0.674, 6.564, 23.913], [0.669, 7.816, 22.329], [9.421, 7.859, 24.286], [5.868, 9.03, 20.606], [2.372, 10.322, 18.893], [5.923, 0.168, 24.336], [4.252, 7.454, 16.9], [0.165, 9.598, 15.538], [7.982, 5.579, 18.984], [5.892, 0.778, 16.848], [2.419, 7.858, 24.288], [2.323, 1.205, 20.414], [2.421, 9.228, 22.814], [7.673, 6.564, 23.912], [4.166, 7.816, 22.33], [0.64, 1.074, 18.6], [0.672, 1.315, 23.911], [0.672, 10.342, 22.523], [0.635, 2.357, 20.15], [5.826, 6.341, 20.747], [3.836, 8.87, 18.454], [9.024, 4.729, 14.086], [0.668, 2.566, 22.327], [0.538, 4.142, 18.986], [5.807, 8.814, 16.483], [2.528, 4.83, 18.856], [7.351, 7.416, 20.097], [9.422, 0.167, 24.336], [4.165, 2.566, 22.327], [7.727, 2.33, 20.281], [0.673, 5.093, 22.523], [2.422, 0.166, 24.337], [2.496, 3.723, 20.631], [5.919, 2.609, 24.282], [8.746, 2.97, 18.617], [4.296, 7.441, 20.112], [2.424, 5.416, 24.338], [4.172, 1.315, 23.911], [9.419, 2.609, 24.282], [4.172, 5.092, 22.523], [5.919, 7.859, 24.284], [9.422, 3.98, 22.811], [2.324, 6.442, 20.145], [7.672, 1.316, 23.909], [4.171, 10.342, 22.523], [9.491, 1.208, 20.568], [7.943, 8.91, 18.618], [5.921, 9.23, 22.812], [4.069, 2.334, 20.214], [7.667, 2.568, 22.326], [5.918, 3.169, 20.553], [9.397, 10.277, 19.089], [9.423, 5.418, 24.336], [9.531, 9.005, 20.674], [7.673, 5.095, 22.521], [0.663, 9.09, 18.673], [5.079, 2.613, 17.102], [8.167, 7.5, 13.702], [4.431, 0.728, 19.07], [6.418, 2.401, 12.552], [4.808, 6.665, 15.166], [3.38, 1.06, 14.986], [3.955, 6.096, 18.293], [3.792, 3.298, 18.419], [7.764, 2.568, 14.972], [7.682, 6.177, 16.004], [9.576, 6.433, 20.688], [6.056, 10.198, 15.507], [8.362, 2.962, 16.975], [10.5, 6.447, 18.361], [2.53, 10.426, 16.34], [4.834, 10.376, 14.419], [10.336, 6.616, 15.558], [8.722, 6.277, 14.829], [6.389, 3.106, 14.143], [10.734, 5.549, 16.879], [6.818, 3.51, 17.136], [2.365, 7.861, 16.284], [9.482, 5.188, 19.564], [6.38, 8.904, 12.306], [6.156, 4.826, 13.863]]}, "run_times": ["melt and quench of 2 cells with the learned potential PET-MAD, 64 runs (169 atoms): 4,422 to 5,879 s each on 4 vCPUs (AMD EPYC).", "r²SCAN relaxation, 128 runs (169 atoms): 109 to 1,428 s each on 16 vCPUs (AMD EPYC, Intel Xeon).", "HSE06 single point, 4 runs (169 atoms): 686 to 1,022 s each on 16 vCPUs (AMD EPYC)."]}